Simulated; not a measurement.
{"formula": "Fe19Ge12", "space_group": "C2", "property": "Bader charges", "method": {"name": "r²SCAN, with Bader's analysis of the density", "program": "our DFT code", "known_error": "In our tests on over 100 crystals, our DFT code's and VASP's mean charges of an element differed by 0.01 e in the median, and by about 0.3 e at most, in perchlorates, where our DFT code's match a calculation with all the electrons."}, "notes": ["Sites are numbered by element in the order of the structure's list, and are given only where an element's atoms differ by 0.05 e or more.", "A Bader charge is not an oxidation state: in a salt it's usually smaller, and in an alloy it also counts how the atoms share the space.", "Our own script averages the atoms' charges, and gives any maximum of the density on a bond between two like atoms of a non-metal or metalloid to those atoms.", "Electrons between the atoms, as in an electride, count as an atom's unless the density has a maximum there.", "The remaining notes are on the crystal's structure and ground state.", "r²SCAN puts the magnetic metals Cr, Fe and Co too low in energy beside many of their compounds, so one that has been made can seem unstable, most of all where that element is among its competing phases.", "r²SCAN can give a metal moments that are too large, or that the real one lacks, and can choose the wrong order."], "structure": {"cell": {"a": 11.932, "b": 6.928, "c": 9.984, "beta": 90.96}, "sites": [["Fe", "2a", 0, 0, 0], ["Fe", "4c", -0.0045, 0.6567, 0.751], ["Fe", "4c", 0.0013, 0.3359, 0.6248], ["Fe", "4c", 0.0091, 0.3213, 0.875], ["Fe", "4c", 0.155, 0.8236, 0.8751], ["Fe", "4c", 0.1658, 0.8196, 0.1255], ["Fe", "4c", 0.1686, 0.1485, 0.7542], ["Fe", "4c", 0.166, 0.8233, 0.6252], ["Fe", "4c", 0.1722, 0.4931, 0.4832], ["Fe", "4c", 0.1703, 0.8129, 0.3751], ["Ge", "2a", 0, 0.638, 0], ["Ge", "2b", 0, 0.6827, 0.5], ["Ge", "4c", 0.0189, 0.0095, 0.2561], ["Ge", "4c", 0.1464, 0.1424, 0.4962], ["Ge", "4c", 0.1672, 0.4433, 0.2317], ["Ge", "4c", 0.1813, 0.1633, 0.0102], ["Ge", "4c", 0.181, 0.5028, 0.7469]], "relaxed_in": "r²SCAN", "starting_structure": "a guess, made by putting other elements into another crystal's structure, and relaxing or resizing it with learned potentials"}, "values": {"mean_charges_e": {"Fe": 0.19, "Ge": -0.3}, "charges_of_unlike_sites_e": {"Fe1": 0.16, "Fe2": 0.12, "Fe3": 0.21, "Fe4": 0.24, "Fe5": 0.2, "Fe6": 0.24, "Fe7": 0.12, "Fe8": 0.24, "Fe9": 0.12, "Fe10": 0.22, "Ge1": -0.34, "Ge2": -0.37, "Ge3": -0.28, "Ge4": -0.29, "Ge5": -0.27, "Ge6": -0.27, "Ge7": -0.33}, "mean_basin_volumes_Å3": {"Fe": 11.3, "Ge": 16.5}}, "ground_state": {"method": "r²SCAN", "program": "our DFT code", "energy_above_hull_meV_per_atom": 64, "magnetic_order": "ferromagnetic"}, "run_times": {"this_property": ["Our DFT code, r²SCAN single point with Bader charges (31 atoms, 245 k-points, spin-polarised): 11 min on 16 vCPUs (Intel Xeon)."]}}